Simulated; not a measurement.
{"formula": "MoSeS", "space_group": "P6_3mc", "property": "point defect", "of": {"defect": "Ho on Mo's site"}, "method": {"name": "r²SCAN+rVV10 supercell at one k-point, searched from several starting structures in PBEsol, corrected for its size, and set against HSE06's band edges, with the 4f electrons of Ho held in the core, as many as Ho³⁺ has", "program": "VASP 6.6.1, with our DFT code for the band edges and the permittivity, and pydefect 0.10.1 for the correction", "known_error": "This sort of defect wasn't checked systematically, but donors' levels deeper than 0.1 eV were 0.4 eV from measured ones on average, and anion vacancies' 0.6 eV; any level at which the 4f shell of Ho gains or loses an electron is missing, and so is any charge that needs one; formation energies were 0.5 eV off for Schottky and Frenkel pairs, nearly all in halides, and a like calculation of neutral oxygen vacancies was 0.8 eV off."}, "notes": ["Charges from +1 to −1 were calculated, in a supercell of 54 atoms whose images lie 9.7 Å apart. There, at one mean-value k-point, away from Γ, VASP relaxed nine defect structures with PBEsol, and then, with r²SCAN+rVV10, the best at each charge that the defect held. A relaxation stops, often at its first step in the second functional, once it is predicted to gain under 4 meV more in the first or 8 meV in the second, and that gain is counted. One that runs out of steps may have up to 50 meV left. The size correction (after Kumagai and Oba) uses a static permittivity of 6.4 to 15.8 by axis."], "caution": "Some of these results are doubtful; see the notes after them.", "structure": {"cell": {"a": 3.238, "c": 12.733}, "sites": [["Mo", "2b", "1/3", "2/3", 0], ["Se", "2b", "1/3", "2/3", 0.367], ["S", "2b", "1/3", "2/3", 0.6195]], "relaxed_in": "r²SCAN+rVV10", "starting_structure": "a calculated one from the Open Quantum Materials Database"}, "values": {"host_band_gap_eV": 1.36, "stable_charges": [0, -1], "further_charges_may_be_stable": true, "transition_levels": [{"charges": "0/-1", "above_valence_band_eV": 0.28, "below_conduction_band_eV": 1.08}], "formation_energy_with_fermi_level_at_valence_band_top_eV": {"+1": 4.46, "0": 3.84, "-1": 4.12}, "formation_energy_with_fermi_level_in_mid_gap_eV": null, "growth_for_these_energies": {"favours_the_defect": "most", "chemical_potentials_from_elements_at_0_K_eV": {"Ho": -5.56, "Mo": -2.27}, "in_equilibrium_with": ["the phases into which the crystal would decompose, in its place", "elemental Se", "solid Mo₃Se₄S₂ from our own calculations", "solid Ho₂S₃ from the Materials Project"]}, "unpaired_electrons_outside_4f_shells": {"0": 1, "-1": 0}, "capture_of_a_carrier": {"charge_before": 0, "captures": "electron", "zero_phonon_line_eV": 1.08, "relaxation_energy_eV": 0.03, "mean_phonon_energy_meV": null, "huang_rhys_factor": null, "classical_barrier_to_nonradiative_capture_eV": null, "emission_peak_if_radiative_eV": 1.04, "emission_width_at_300_K_eV": 0.1}}, "ground_state": {"method": "r²SCAN+rVV10", "program": "our DFT code", "energy_above_hull_meV_per_atom": 6, "magnetic_order": "none"}, "notes_on_the_results": {"notes": ["Aligned by the mean electrostatic potential, HSE06's valence-band top lies 0.24 eV below r²SCAN+rVV10's, and its conduction-band bottom 0.19 eV above r²SCAN+rVV10's, whose gap is 0.93 eV with the supercell's settings. Unless it is said below, a deep level stays put while those edges move, so its depth changes by that edge's shift.", "At a charge of −1, it has 3 S at 2.56 Å and 3 Se at 2.71 Å, where Mo had 3 S at 2.41 Å and 3 Se at 2.52 Å. At a charge of 0, with one unpaired electron and 86% of the atoms' spin on six Mo, it has 3 S at 2.55 Å and 3 Se at 2.71 to 2.74 Å, where Mo had 3 S at 2.41 Å and 3 Se at 2.52 Å.", "These energies put the crystal 6 meV per atom above its competing phases of other formulas, which is within the functional's error, so it is taken as level with them, which narrows the chemical potentials' range or fixes them.", "At a charge of 0 the defect can capture an electron from the conduction-band bottom, which frees 1.08 eV. The atoms then move, by 1.2 amu^½ Å in mass-weighted distance, and give 0.03 eV to phonons, so the emission peaks at 1.04 eV. They relax too little within the cell for the phonons' energy to be told from noise, but by a classical estimate the band is 0.10 eV wide at half its height at 300 K. As it came, that energy is 28 meV, for a Huang–Rhys factor of 1.2, which is only for information. The two states' parabolas cross 8.0 eV up, which is the classical barrier to capture without light. Any error in HSE06's gap passes into these energies. This isn't the light of a transition within Ho's own d or f shells, which wasn't calculated. With so little relaxation the barrier can't be told from noise either. In our tests in GaN, this method's emission peaks were 0.15 to 0.9 eV too low.", "The 4f electrons of Ho are held in the core, so any band edge, level or trapping that they would bring is left out. Not every starting structure settled in the search for a distortion that traps a hole at a charge of −1, so a lower state at a charge of 0 may have been missed.", "These numbers aren't settled, and are only for information. In mid-gap the formation energy came out at 3.44 eV.", "At a charge of +1, where it isn't stable, the last carriers may be the band's own, which only so small a cell holds near the defect. No charge more negative than −1 was calculated, though it may reach one, so a level may be missing, and the formation energy too high. This Ho has three valence electrons fewer than the Mo that it replaces, so the defect could take electrons as far as a charge of −3, and may well have further acceptor levels. Only the nearest neighbours are listed, so longer bonds may be left out.", "The remaining notes are on the crystal's structure and ground state.", "At its size, the gap in r²SCAN+rVV10 is typically 20 to 40% too narrow, by our tests, and can be under half the real one."]}, "run_times": {"this_property": ["Our DFT code, r²SCAN single point, 2 runs (6 atoms): 5 s (98 k-points) and 7 s (432 k-points) on 4 vCPUs (AMD EPYC).", "Our DFT code, r²SCAN single point with band energies, 4 runs (6 atoms): from 6 s (243 k-points, bands at 4 k-points) to 13 s (300 k-points, bands at 124 k-points) on 4 vCPUs (AMD EPYC), summing to 35 s.", "Our DFT code, HSE06 single point with band energies (6 atoms, 243 k-points, bands at 1 k-point): 30 s on 16 vCPUs (AMD EPYC).", "Our DFT code, HSE06 single point (6 atoms, 243 k-points): 23 s on 16 vCPUs (AMD EPYC).", "Our DFT code, r²SCAN DFPT Γ-point phonons, permittivity and Born charges with their ground state (6 atoms, 243 k-points, further k-points of its own for the field's response): 23 s on 16 vCPUs (AMD EPYC).", "pydefect, finite-size charge corrections, 13 runs: 2 to 3 s each on 4 vCPUs, summing to 33 s.", "Its runs, timed or not, include those on the perfect crystal, and any on an element, but not those behind its hull of competing phases."]}}